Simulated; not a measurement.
{"material": "amorphous Sb₅₉Sn₆Se₃₅", "family": "selector and phase-change alloys", "design": {"base": "Sb", "second": "Sn", "second_percent": 6, "third": "Se", "third_percent": 35, "fourth": null, "fourth_percent": 0}, "nominal_atomic_percent": {"Sb": 59.0, "Se": 35.0, "Sn": 6.0}, "method": "One cell of this glass, which learned potentials quenched from the melt and DFT then relaxed. One cell's values scatter about the glass's. The melts were cooled under a load, which was chosen to bring six trial glasses near their measured densities. So fast a quench leaves more disorder than a real glass has, and the composition may really crystallise or unmix. VASP then calculated the cells in r²SCAN+rVV10 at one k-point, without spin. A learned potential proposes how the ions follow a strain or a field, and directions in which it slides are pinned. That can leave one cell's modulus a fifth too high. The moduli are Voigt's averages, an upper bound. Neighbours are counted within 0.4 Å of the sum of their covalent radii but not across four-membered rings, and their means are over the atoms. The mean bond length averages each kind of bond's median. The formation energy is from the elements' crystals and molecules, with no correction. The electrons' responses are plain r²SCAN's. The spectrum is of independent electrons on a finer mesh, with the empty bands raised by HSE06's shift. Tauc's line is fitted where α is 100,000 to 400,000 per cm. The index is at 1550 nm, from that spectrum alone. The index leaves out the defects' absorption, below the Tauc gap or under 0.25 eV in r²SCAN. A nearly gapless cell's index can be a fifth from the others'.", "check_against_measurements": {"summary": "Against measurements on chalcogenide films and glasses, this method's mean error, and its root-mean-square error in a change, were: density 3% low and 4% (32 cases, and 1 with no value); Young's modulus 14% low and 20% (32 cases); index 7% high and 11% (18 cases); dielectric constant κ 4% high and 24% (8 cases, and 2 with no value); Tauc gap 22% low and 29% (27 cases). Over amorphous materials of all sorts, they were 1% high and 2% for 50 bond lengths, and 1% high and 13% for 53 coordination numbers. Between like materials the Tauc gap did no better than predicting no change. There were too few cases to judge dielectric constant κ. No formation energy or thermal conductivity was compared.", "properties": {"density": {"bar": "met", "least_change_taken_as_resolved": "10%"}, "Young's modulus": {"bar": "missed, with an error in a change of 20%, against a bar of 13% and 44% for predicting no change", "least_change_taken_as_resolved": "22%"}, "refractive index": {"bar": "missed, with an error in a change of 11%, against a bar of 3.5% and 22% for predicting no change", "least_change_taken_as_resolved": "13%"}, "mean bond length": {"bar": "missed, with an error in a change of 2.7% among films, against a bar of 2% and 22% for predicting no change", "least_change_taken_as_resolved": "4%"}, "mean coordination number": {"bar": "missed, with an error in a change of 13% (15% among films), against a bar of 10% and 69% for predicting no change", "least_change_taken_as_resolved": "17%"}}, "failed": {"Tauc gap, between like materials": "an error in a change of 29%, against a bar of 9% and 24% for predicting no change"}}, "atoms_in_the_cell": {"Sb": 58, "Se": 34, "Sn": 6}, "density_g_per_cm3": 5.695, "youngs_modulus_gpa": 27.046, "mean_coordination": 2.837, "mean_bond_length_angstrom": 2.785, "formation_energy_ev_per_atom": -0.067, "refractive_index": 5.051, "tauc_gap_ev": 0.526, "bulk_modulus_gpa": 19.476, "shear_modulus_gpa": 10.66, "hse06_gap_between_levels_at_gamma_ev": 0.774, "failures": ["It gave no response to a field. The electrons didn't reach self-consistency."], "structure_from_the_learned_potential": {"cubic_cell_side_angstrom": 14.266, "positions_angstrom": {"Sb": [[6.177, 7.571, 8.635], [6.806, 12.462, 3.991], [2.003, 8.205, 2.924], [4.834, 4.393, 11.856], [3.778, 12.841, 2.899], [1.681, 5.561, 4.099], [3.682, 13.098, 7.171], [9.753, 2.325, 13.029], [13.248, 12.808, 10.177], [3.293, 12.902, 13.725], [13.904, 0.322, 12.404], [4.1, 9.514, 4.522], [11.486, 8.977, 5.677], [6.74, 7.578, 11.46], [4.516, 10.231, 13.665], [5.46, 5.947, 2.18], [11.668, 9.581, 11.282], [10.169, 12.743, 6.951], [0.342, 3.574, 9.64], [1.686, 11.503, 1.4], [13.921, 11.841, 6.168], [7.525, 12.675, 8.545], [13.166, 4.23, 13.633], [2.266, 1.611, 12.264], [8.489, 0.102, 11.602], [2.562, 1.75, 9.342], [6.71, 1.093, 7.943], [1.948, 4.766, 1.222], [13.137, 1.474, 7.601], [9.371, 6.805, 6.653], [10.953, 12.073, 3.042], [11.916, 10.701, 7.967], [5.82, 1.188, 11.7], [12.102, 0.056, 5.283], [11.852, 8.273, 1.277], [5.834, 11.356, 6.533], [4.289, 2.597, 5.829], [7.79, 0.66, 5.323], [6.042, 7.344, 4.641], [12.997, 6.466, 8.588], [1.499, 4.44, 12.241], [1.905, 10.868, 7.912], [1.764, 2.102, 4.526], [5.707, 0.499, 0.212], [4.922, 13.059, 10.309], [10.413, 6.594, 13.561], [10.17, 2.295, 5.749], [4.081, 5.467, 5.67], [9.892, 10.396, 0.867], [6.163, 2.295, 3.644], [13.155, 10.346, 3.757], [6.415, 10.882, 11.481], [3.27, 6.209, 8.384], [1.959, 13.503, 4.945], [8.073, 8.852, 2.573], [2.253, 1.054, 1.816], [9.117, 10.991, 4.879], [2.176, 12.158, 11.167]], "Se": [[4.552, 3.96, 9.305], [10.932, 12.088, 11.584], [7.594, 5.17, 7.806], [1.203, 4.798, 7.455], [7.497, 5.034, 11.84], [7.888, 12.958, 13.939], [14.138, 6.365, 1.02], [5.961, 10.354, 2.238], [11.12, 0.866, 0.459], [7.728, 2.378, 0.634], [14.227, 13.297, 2.054], [5.009, 9.914, 9.453], [2.672, 8.72, 6.673], [12.301, 6.239, 11.778], [7.954, 8.991, 7.403], [4.188, 6.915, 11.669], [0.779, 14.106, 8.372], [13.523, 7.429, 6.141], [10.575, 6.756, 3.329], [11.399, 4.543, 6.837], [8.829, 1.924, 9.202], [3.521, 7.422, 0.978], [2.587, 9.729, 11.901], [13.28, 9.651, 13.381], [7.573, 4.487, 4.005], [10.55, 7.474, 8.907], [11.005, 2.718, 3.345], [0.191, 8.411, 9.643], [12.403, 2.283, 11.689], [11.495, 0.219, 9.201], [4.113, 2.687, 0.91], [7.357, 7.041, 0.768], [0.108, 2.787, 1.401], [9.431, 8.731, 12.417]], "Sn": [[9.36, 4.568, 9.711], [12.582, 5.155, 4.414], [9.427, 4.536, 2.032], [0.497, 7.597, 12.293], [12.272, 12.644, 14.185], [8.925, 0.12, 1.804]]}}, "structure_relaxed_by_dft": {"cubic_cell_side_angstrom": 14.502, "positions_angstrom": {"Sb": [[6.244, 7.731, 8.868], [6.79, 12.859, 4.218], [2.402, 8.444, 2.834], [4.806, 4.522, 11.935], [3.612, 12.884, 3.019], [1.717, 5.904, 4.091], [3.574, 13.275, 7.35], [9.993, 2.293, 13.184], [13.343, 12.828, 10.489], [3.284, 13.117, 14.127], [14.112, 0.331, 12.557], [4.48, 9.707, 4.398], [11.54, 9.085, 5.772], [6.936, 7.523, 11.686], [4.197, 10.341, 13.867], [5.793, 5.893, 2.286], [11.885, 9.54, 11.452], [10.153, 12.837, 7.01], [0.134, 3.773, 9.718], [1.363, 11.865, 1.471], [14.061, 12.092, 6.276], [7.578, 12.922, 8.745], [13.62, 4.343, 13.916], [2.241, 1.532, 12.195], [8.747, 14.422, 12.001], [2.255, 1.872, 9.279], [6.835, 1.147, 8.19], [2.146, 4.894, 1.333], [12.978, 1.357, 8.033], [9.437, 6.832, 6.748], [11.152, 12.108, 2.913], [12.049, 10.856, 7.985], [6.101, 1.151, 12.058], [11.91, 0.187, 5.629], [12.126, 8.248, 1.241], [5.857, 11.62, 6.726], [4.509, 2.86, 5.877], [7.819, 0.69, 5.505], [6.283, 7.409, 4.72], [13.147, 6.682, 8.661], [1.562, 4.422, 12.231], [1.802, 10.956, 7.876], [2.046, 2.248, 4.506], [5.87, 0.514, 0.36], [5.238, 13.238, 10.745], [10.731, 6.559, 13.731], [10.156, 2.576, 5.861], [4.139, 5.7, 5.669], [10.109, 10.32, 0.837], [6.405, 2.452, 3.741], [13.332, 10.474, 3.966], [6.388, 10.914, 11.963], [3.203, 6.386, 8.387], [1.946, 13.909, 5.073], [8.164, 8.973, 2.53], [2.351, 1.092, 1.793], [9.158, 11.29, 4.798], [2.387, 12.7, 11.388]], "Se": [[4.454, 4.112, 9.387], [11.112, 12.009, 11.834], [7.666, 5.229, 7.931], [1.145, 4.934, 7.559], [7.563, 4.953, 11.89], [8.261, 13.123, 14.264], [0.147, 6.509, 0.775], [6.106, 10.471, 2.07], [11.361, 1.116, 0.578], [7.951, 2.39, 0.607], [14.357, 13.837, 2.255], [5.212, 10.066, 9.736], [2.809, 8.954, 6.586], [12.613, 6.299, 11.929], [7.958, 9.031, 7.428], [4.334, 7.052, 11.878], [0.553, 14.372, 8.568], [13.663, 7.63, 6.225], [10.847, 6.79, 3.358], [11.562, 4.641, 6.942], [9.075, 1.945, 9.295], [3.953, 7.381, 1.054], [2.42, 10.128, 11.913], [13.482, 9.641, 13.539], [7.986, 4.48, 4.216], [10.673, 7.654, 8.921], [11.324, 2.803, 3.556], [0.078, 8.634, 9.704], [12.594, 2.279, 11.89], [11.481, 14.385, 9.599], [4.228, 2.635, 0.719], [7.653, 7.016, 0.816], [0.225, 2.997, 1.525], [9.647, 8.63, 12.598]], "Sn": [[9.474, 4.591, 9.768], [12.801, 5.205, 4.537], [9.718, 4.565, 2.121], [0.535, 7.743, 12.32], [12.633, 13.218, 0.217], [9.124, 0.225, 1.832]]}}, "run_times": ["melt and quench on a learned NEP in LAMMPS, and an anneal on PET-MAD-S 1.6, 6 runs (98 to 102 atoms): 827 to 1,323 s each on 4 vCPUs (AMD EPYC, Intel Xeon).", "r²SCAN+rVV10 relaxation in VASP, 6 runs (98 to 102 atoms): 486 to 1,759 s each on 16 vCPUs (AMD EPYC, Intel Xeon).", "r²SCAN response to a field in VASP (98 atoms): 3,533 s on 16 vCPUs (AMD EPYC).", "r²SCAN+rVV10 force constants in VASP (98 atoms): 652 s on 16 vCPUs (AMD EPYC).", "r²SCAN+rVV10 elastic constants in VASP, 6 runs (98 to 102 atoms): 691 to 1,404 s each on 16 vCPUs (AMD EPYC, Intel Xeon).", "HSE06 levels in VASP, 4 runs (98 to 102 atoms): 233 to 308 s each on 16 vCPUs (AMD EPYC).", "r²SCAN optical spectrum in VASP, 4 runs (98 to 102 atoms): 434 to 625 s each on 16 vCPUs (AMD EPYC).", "r²SCAN response to a field in VASP, with no result, 3 runs: 92 to 13,082 s each on 16 vCPUs (AMD EPYC)."]}